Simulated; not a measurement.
{"formula": "LaPuCd2Sb2O2", "space_group": "P4mm", "property": "orbital make-up of the electronic states", "method": {"name": "r²SCAN, with Löwdin's projections of the states", "program": "our DFT code", "known_error": "In our tests on 61 crystals, our DFT code and VASP agreed within 0.05 eV on a centre and 1 point on a share nine times in ten, but another choice of orbitals often changes a share by 10 to 60% of itself, and typically moves a centre by 0.1 eV, or by 0.3 for an early metal's d and 0.7 for a metal's p."}, "notes": ["Our DFT code projects the states on free atoms' orbitals, made orthogonal by Löwdin's method, and our own script averages over energy, so counts and shares are approximate.", "A shell's centre is the mean energy of the middle 80% of its filled states, over all its element's atoms, and its marks are the means around their 10% and 90% points. Its count includes its share of the bonds, so a formally empty shell has one too.", "What a shell has below the lowest energy that is counted, as in the 2s bands of N, O and F, is left out, so its count can be short.", "In our tests against measurement (in arXiv:1505.05245 and arXiv:2007.11150), r²SCAN put the d states of Zn and Cd 1.6 to 3.2 eV too high.", "Energies are from the valence-band top, and states are counted down to −12 eV, or −17 for Cd 4d and Sb 5s. A shell may have gaps between its marks, so its centre is a mean and needn't be a level. Weight in a distant band can pull a mark far out, and the centre too.", "In reality the 5f states of Pu are much changed by spin–orbit coupling and by correlation, which are left out, so their figures are only a rough guide.", "The shares of the highest filled and the lowest empty state are means over any states that are degenerate with them. Those within 0.3 eV can differ, since a flatter band nearby can outweigh that state.", "The rest of the states lies in shells that aren't named, such as most elements' outer s, or in no orbital, as between the atoms. Most metals' empty p shells aren't projected on, so their neighbours' counts and shares take in part of that weight.", "The d shells of La and Pu are wide enough to take in part of the neighbours' states, so their weight in the filled states can be too high.", "The f shell of La is empty in the free atom, so its count is mixed in from other states, and its weight in the filled states depends much on the projection.", "These states are calculated without spin–orbit coupling, which would split Sb 5p, and could mix or swap the make-up of the band edges.", "The remaining notes are on the crystal's structure and ground state.", "A partly filled 5f shell has several states in r²SCAN, and a calculation can end in one that is up to 0.1 eV per atom above the lowest, with another gap and another ranking of the magnetic orders.", "r²SCAN puts the filled 5f levels of plutonium too high and the empty ones too low, so the real gap may be much wider than r²SCAN's.", "The ground state's two gaps alone don't show whether spin–orbit coupling has inverted the bands.", "r²SCAN can choose the wrong magnetic order, or give one to a crystal that really has none."], "caution": "The crystal's structure or ground state is in some doubt; see the notes after the results.", "values": {"filled_shells": {"La 5d": {"electrons_per_atom": 1.4, "centre_eV": -4.39, "lower_mark_eV": -7.0, "upper_mark_eV": -1.5}, "La 4f": {"electrons_per_atom": 0.2, "centre_eV": -3.34, "lower_mark_eV": -5.2, "upper_mark_eV": -0.8}, "Pu 6d": {"electrons_per_atom": 1.5, "centre_eV": -4.69, "lower_mark_eV": -8.5, "upper_mark_eV": -1.6}, "Pu 5f": {"electrons_per_atom": 5.2, "centre_eV": -1.2, "lower_mark_eV": -3.0, "upper_mark_eV": -0.6}, "Cd 4d": {"electrons_per_atom": 10.0, "centre_eV": -9.51, "lower_mark_eV": -10.3, "upper_mark_eV": -8.9}, "Sb 5s": {"electrons_per_atom": 1.7, "centre_eV": -9.39, "lower_mark_eV": -10.7, "upper_mark_eV": -5.4}, "Sb 5p": {"electrons_per_atom": 4.2, "centre_eV": -2.48, "lower_mark_eV": -5.3, "upper_mark_eV": -0.8}, "O 2p": {"electrons_per_atom": 4.7, "centre_eV": -4.63, "lower_mark_eV": -5.4, "upper_mark_eV": -3.5}}, "shares_within_0.3_eV_of_the_valence_band_top_percent": {"Sb 5p": 56, "Pu 5f": 27, "O 2p": 3, "Pu 6d": 3, "La 5d": 3, "Cd 4d": 1, "La 4f": 1, "Sb 5s": 1, "the rest": 4}, "shares_within_0.3_eV_of_the_conduction_band_bottom_percent": {"Pu 5f": 90, "O 2p": 3, "Sb 5p": 2, "La 5d": 1, "Pu 6d": 1, "La 4f": 1, "the rest": 2}, "shares_of_the_highest_filled_state_percent": {"Sb 5p": 72, "Pu 5f": 8, "O 2p": 6, "La 5d": 5, "Pu 6d": 4, "Cd 4d": 2, "La 4f": 1, "the rest": 2}, "shares_of_the_lowest_empty_state_percent": {"Pu 5f": 93, "Sb 5p": 4, "La 4f": 1, "La 5d": 1, "the rest": 1}}, "structure": {"cell": {"a": 4.322, "c": 9.72}, "sites": [["La", "1a", 0, 0, 0], ["Pu", "1b", 0.5, 0.5, 0.2192], ["Cd", "2c", 0.5, 0, 0.6127], ["Sb", "1a", 0, 0, 0.4149], ["Sb", "1b", 0.5, 0.5, 0.8152], ["O", "2c", 0.5, 0, 0.1182]], "relaxed_in": "r²SCAN", "starting_structure": "a calculated one from the Open Quantum Materials Database"}, "ground_state": {"method": "r²SCAN", "program": "our DFT code", "energy_above_hull_meV_per_atom": 32, "magnetic_order": "antiferromagnetic"}, "notes_on_the_results": {"notes": ["The remaining notes are on the crystal's structure and ground state.", "The ground state's moments on plutonium are the spins alone, without the orbital moments that spin–orbit coupling brings. The real moments on plutonium, and their order, may be quite different, or they may vanish."]}, "run_times": {"this_property": ["Our DFT code, r²SCAN single point with density of states (16 atoms, 112 k-points, 637-point k-mesh for the density of states, spin-polarised): 2.8 min on 16 vCPUs (Intel Xeon)."]}}